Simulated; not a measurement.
{"formula": "OsS2", "space_group": "Pa-3", "property": "relaxed structure and ground state", "method": {"name": "vdW-DF3-opt2", "program": "VASP 6.6.1", "in_general": "The crystal is relaxed with density functional theory in VASP, a plane-wave PAW code, using vdW-DF3-opt2, a nonlocal van der Waals functional, with spin. DFT starts from a learned potential's guess (PET-MAD or PET-OMat) where that lies near the starting structure, and from the starting structure too where the guess goes far. A few collinear magnetic orders are tried wherever a moment survives, and the relaxation keeps the starting symmetry unless such an order lowers it. All this is at 0 K, for perfectly ordered crystals, without zero-point energy, spin–orbit coupling or a Hubbard U. VASP gives the energies, forces and stresses, and our own optimiser moves the atoms and the cell, with the stress corrected for the finite cutoff."}, "structure": {"cell": {"a": 5.647}, "sites": [["Os", "4a", 0, 0, 0], ["S", "8c", 0.3831, 0.3831, 0.3831]], "relaxed_in": "vdW-DF3-opt2", "starting_structure": "a measured one from the Crystallography Open Database", "before_relaxation": {"space_group": "Pa-3", "cell": {"a": 5.619}, "sites": [["Os", "4a", 0, 0, 0], ["S", "8c", 0.3862, 0.3862, 0.3862]]}}, "values": {"volume_Å3_per_atom": 15.0, "density_g_per_cm3": 9.38, "formation_energy_eV_per_atom": -0.482, "band_gap_eV": 0.0, "magnetic_order": "none"}, "measured": ["Measured at an unlisted temperature: a = 5.619 Å (Stingl et al., Zeitschrift für Kristallographie, 1992; COD 9008419). The relaxed volume is 1.5% larger. In the measured cell, the relaxed fractional coordinates put every atom within 0.03 Å of its measured place."], "notes_on_the_results": {"notes": ["Relaxed OsS₂: space group Pa-3, 12 atoms in the primitive cell, 15.00 Å³ per atom, 9.38 g/cm³", "Neighbours: Os has 6 S at 2.36 Å [OsS₆ octahedron, angles 85 to 95°]. S has 1 S at 2.29 Å and 3 Os at 2.36 Å. The shortest Os–Os distance is 3.99 Å.", "Formation energy: −0.482 eV per atom, from hcp Os (space group P6_3/mmc) and orthorhombic S₈ (space group Fddd).", "Magnetism: no moments. No lower state came from starting with parallel spins.", "Band gap (vdW-DF3-opt2): none, as the valence and conduction bands overlap, by at least 0.18 eV. The density of states at the Fermi level, averaged over about 0.1 eV, is 0.04 per eV per atom."]}, "run_times": {"this_calculation": ["VASP, vdW-DF3-opt2 single point, 4 runs (12 atoms): from 23 s (128 k-points, light settings) to 43 s (250 k-points) on 16 vCPUs, summing to 2.2 min.", "The learned potential PET-OMat, finite-difference Hessian to precondition DFT's relaxation (12 atoms): 11 s on 4 vCPUs (Intel Xeon).", "VASP, vdW-DF3-opt2 relaxation (12 atoms, 108 k-points, 4 steps): 93 s on 16 vCPUs (Intel Xeon).", "VASP, vdW-DF3-opt2 single point with band energies (12 atoms, 250 k-points, bands at 226 k-points): 2.5 min on 16 vCPUs (AMD EPYC).", "Together these used 1.7 vCPU-hours."]}}